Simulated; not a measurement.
{"formula": "Ni(IO3)2", "space_group": "P2_1", "property": "refractive index and optical absorption", "method": {"name": "r²SCAN by independent particles, moved to HSE06's gap, without excitons, local fields, phonons or spin–orbit coupling", "program": "dft", "known_error": "We have no test on magnets, and in our tests on 54 other crystals with direct gaps over 1.2 eV, it missed the refractive index measured below the gap by 3% on average."}, "notes": ["In a magnet one shift for all transitions is crude, and those within an ion's own shell, which colour many such crystals, are missing. If p, d or f levels of I form a band edge, spin–orbit coupling mixes them, which can brighten a weak or forbidden transition, though not one that parity forbids.", "Spin–orbit coupling, which is left out, narrows the band gap by an estimated 0.08 eV, and may move the onsets by as much.", "The onsets share the error of HSE06's gap. In our tests on 44 magnetic insulators of 3d metals, HSE06 missed the measured gap, mostly an edge of absorption, by 0.7 eV on average, and was usually too wide.", "The remaining notes are on the crystal's structure and ground state.", "r²SCAN can choose the wrong magnetic order, or give one to a crystal that really has none."], "caution": "The crystal's structure or ground state is in some doubt; see the notes after the results.", "values": {"refractive_index_at_long_wavelengths": 2.01, "electronic_permittivity": 4.04, "refractive_index_at_589_nm": 2.06, "refractive_index_at_589_nm_by_polarisation": {"along b": 1.92, "at 13° from a": 2.12, "at 14° from c": 2.13}, "birefringence_at_long_wavelengths": 0.192, "birefringence_at_589_nm": 0.211, "abbe_number": 28, "onset_of_direct_absorption_at_1_per_μm_eV": 4.44, "onset_above_band_gap_eV": 0.09, "onset_of_direct_absorption_at_10_per_μm_eV": 5.02, "direct_absorption_at_589_nm_per_μm": 0, "efficiency_of_an_ideal_solar_cell_0.5_μm_thick_by_direct_absorption_percent": 0.0}, "structure": {"cell": {"a": 5.424, "b": 5.169, "c": 9.317, "beta": 90.19}, "sites": [["Ni", "2a", 0.2328, 0, 0.2458], ["I", "2a", 0.2612, 0.4258, 0.5682], ["I", "2a", 0.2693, 0.9056, 0.9004], ["O", "2a", 0.0182, 0.7621, 0.3708], ["O", "2a", 0.0891, 0.7067, 0.7764], ["O", "2a", 0.1519, 0.7804, 0.0697], ["O", "2a", 0.3375, 0.2061, 0.4214], ["O", "2a", 0.4432, 0.2208, 0.1048], ["O", "2a", 0.4718, 0.2784, 0.6982]], "relaxed_in": "r²SCAN", "starting_structure": "a calculated one from the Alexandria database"}, "ground_state": {"method": "r²SCAN", "program": "dft", "energy_above_hull_meV_per_atom": 0, "magnetic_order": "antiferromagnetic"}, "notes_on_the_results": {"notes": ["Every transition is moved up by 1.69 eV, which makes the least direct gap 4.44 eV, as in HSE06. The band gap in HSE06 is 4.36 eV, and without phonons nothing is absorbed between the two.", "The transition across r²SCAN's least direct gap is weak: its Kane energy 2|p|²/m is 0.08 eV, as a mean over polarisations. That is summed over the 2 transitions within about 0.03 eV of the lowest. The first transition at that point whose mean Kane energy is 1 eV or more lies 1.93 eV higher.", "The polarisations' onsets lie close together: their spread, from where one reaches 1 per μm to where all do, is 0.03 eV.", "Up to 11 eV, the mean ε₂, smoothed by 0.1 eV, has a peak of 5.6 at 7.1 eV.", "The remaining notes are on the crystal's structure and ground state.", "Without a U, the gap in r²SCAN of a compound with moments on an open d shell can be several times too narrow."]}, "run_times": {"this_property": ["HSE06 single point with band energies (36 atoms, 18 k-points, bands at 12 k-points, spin-polarised): 3.1 min on 32 vCPUs (Intel Xeon).", "r²SCAN single point with independent-particle optics (36 atoms, 72 k-points, 36-point k-mesh for the optics, 306 bands, k·p interpolation between the k-points, spin-polarised): 3.5 min on 16 vCPUs (Intel Xeon).", "r²SCAN single point with independent-particle optics (36 atoms, 72 k-points, 1 k-point for the optics, 77 empty bands, spin-polarised): 2.3 min on 16 vCPUs (Intel Xeon).", "Together these used 3.2 vCPU-hours."]}}